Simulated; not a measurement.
{"formula": "ScPdSn2", "space_group": "I4/mmm", "property": "Bader charges", "method": {"name": "r²SCAN, with Bader's analysis of the density", "program": "our DFT code", "known_error": "In our tests on over 100 crystals, our DFT code's and VASP's mean charges of an element differed by 0.01 e in the median, and by about 0.3 e at most, in perchlorates, where our DFT code's match a calculation with all the electrons."}, "notes": ["Sites are numbered by element in the order of the structure's list, and are given only where an element's atoms differ by 0.05 e or more.", "A Bader charge is not an oxidation state: in a salt it's usually smaller, and in an alloy it also counts how the atoms share the space.", "Our own script averages the atoms' charges, and gives any maximum of the density on a bond between two like atoms of a non-metal or metalloid to those atoms.", "Electrons between the atoms, as in an electride, count as an atom's unless the density has a maximum there.", "The values leave out spin–orbit coupling.", "The remaining notes are on the crystal's structure and ground state.", "r²SCAN puts grey tin, the reference for Sn, about 0.1 eV per atom too far below white tin, the metal (against the real difference in Mehl et al., arXiv:2010.07168). So a metal's formation energy can be about 0.1 eV too high for each Sn atom, as our fit to measured intermetallics also finds, with a wide scatter. That changes its energy above the hull only where elemental Sn is a competing phase."], "values": {"mean_charges_e": {"Sc": 1.52, "Pd": -0.9, "Sn": -0.31}, "charges_of_unlike_sites_e": {"Sn1": -0.53, "Sn2": -0.08}, "mean_basin_volumes_Å3": {"Sc": 12.0, "Pd": 20.7, "Sn": 25.2}}, "structure": {"cell": {"a": 4.506, "c": 16.38}, "sites": [["Sc", "4e", 0, 0, 0.1299], ["Pd", "4d", 0, 0.5, 0.25], ["Sn", "4c", 0, 0.5, 0], ["Sn", "4e", 0, 0, 0.3448]], "relaxed_in": "r²SCAN", "starting_structure": "a calculated one from the Alexandria database"}, "ground_state": {"method": "r²SCAN", "program": "our DFT code", "energy_above_hull_meV_per_atom": 91, "magnetic_order": "none"}, "run_times": {"this_property": ["Our DFT code, r²SCAN single point with Bader charges (8 atoms, 512 k-points): 22 s on 4 vCPUs (AMD EPYC)."]}}